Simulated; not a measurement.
{"formula": "Cu2ZnSnSe4", "space_group": "I-42m", "property": "relaxed structure and ground state", "method": {"name": "PBE+D3", "program": "dft", "in_general": "The crystal is relaxed with density functional theory in a plane-wave PAW code, using PBE+D3, with spin. That is PBE, a GGA functional, with the D3(BJ) correction for dispersion forces. DFT starts from a learned potential's guess (PET-MAD or PET-OMat) where that lies near the starting structure, and from the starting structure too where the guess goes far. A few collinear magnetic orders are tried wherever a moment survives, and the relaxation keeps the starting symmetry unless such an order lowers it. All this is at 0 K, for perfectly ordered crystals, without zero-point energy, spin–orbit coupling or a Hubbard U."}, "values": {"volume_Å3_per_atom": 22.91, "density_g_per_cm3": 5.68, "formation_energy_eV_per_atom": -0.327, "band_gap_eV": 0.0, "magnetic_order": "none"}, "structure": {"cell": {"a": 5.68, "c": 11.36}, "sites": [["Cu", "4d", 0, 0.5, 0.25], ["Zn", "2a", 0, 0, 0], ["Sn", "2b", 0, 0, 0.5], ["Se", "8i", 0.2398, 0.2398, 0.1355]], "relaxed_in": "PBE+D3", "starting_structure": "a calculated one from the Materials Project", "before_relaxation": {"space_group": "I-42m", "cell": {"a": 5.758, "c": 11.521}, "sites": [["Cu", "4d", 0, 0.5, 0.25], ["Zn", "2a", 0, 0, 0], ["Sn", "2b", 0, 0, 0.5], ["Se", "8i", 0.2409, 0.2409, 0.1352]]}}, "notes_on_the_results": {"notes": ["Relaxed Cu₂ZnSnSe₄: space group I-42m, 8 atoms in the primitive cell, 22.91 Å³ per atom, 5.68 g/cm³", "Neighbours: Cu has 4 Se at 2.39 Å [CuSe₄ tetrahedron, angles 107 to 114°]. Zn has 4 Se at 2.47 Å [ZnSe₄ tetrahedron, angles 103 to 113°]. Sn has 4 Se at 2.60 Å [SnSe₄ tetrahedron]. Se has 2 Cu at 2.39 Å, 1 Zn at 2.47 Å and 1 Sn at 2.60 Å.", "Formation energy: −0.327 eV per atom, from fcc Cu (space group Fm-3m), hcp Zn (space group P6_3/mmc), white Sn (space group I4_1/amd; PBE+D3 puts this form 49 meV per atom lower than grey Sn) and trigonal Se (space group P3_121).", "Magnetism: no moments. No lower state came from starting with parallel spins.", "Band gap (PBE+D3): none, or under 0.05 eV, as the valence and conduction bands touch or nearly do. The density of states at the Fermi level, averaged over about 0.1 eV, is 0.03 per eV per atom."], "on_the_method": {"caveats": ["This is the stannite ordering. Neutron studies find the kesterite ordering, with Cu and Zn partly mixed."]}}, "run_times": {"this_calculation": ["PBE+D3 single point, 5 runs (8 atoms): from 4 s (200 k-points, light settings) to 20 s (200 k-points, spin-polarised, light settings) on 4 vCPUs (AMD EPYC), summing to 55 s.", "PBE+D3 relaxation (8 atoms, 200 k-points, 5 steps): 26 s on 4 vCPUs (AMD EPYC).", "PBE+D3 single point with band energies, 3 runs (8 atoms, 245 k-points): from 10 s (bands at 16 k-points) to 23 s (bands at 105 k-points) on 4 vCPUs (AMD EPYC), summing to 43 s.", "PBE+D3 single point with band energies (8 atoms, 245 k-points, bands at 392 k-points): 21 s on 16 vCPUs (AMD EPYC).", "s-dftd3, D3 dispersion energies at several volumes (8 atoms): 2 s on 4 vCPUs (AMD EPYC).", "Together these used 14 vCPU-minutes."]}}